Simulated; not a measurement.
{"formula": "CaC2", "space_group": "I4/mmm", "property": "relaxed structure and ground state", "method": {"name": "r²SCANh", "program": "dft", "in_general": "The crystal is relaxed with density functional theory in a plane-wave PAW code, using r²SCANh, a hybrid of r²SCAN with a tenth of exact exchange, with spin. DFT starts from a learned potential's guess (PET-MAD or PET-OMat) where that lies near the starting structure, and from the starting structure too where the guess goes far. A few collinear magnetic orders are tried wherever a moment survives, and the relaxation keeps the starting symmetry unless such an order lowers it. All this is at 0 K, for perfectly ordered crystals, without zero-point energy, spin–orbit coupling, a Hubbard U or long-range dispersion forces. Here r²SCAN relaxes each crystal first and searches its magnetic orders. r²SCANh then relaxes it again on a coarser k-mesh, and its energy is corrected to the usual mesh by the change that r²SCAN shows between the two. That leaves an error of about 2 meV per atom in an insulator, and up to 20 in a metal. Where both functionals give a crystal no moments and a gap of over 0.15 eV, and r²SCAN shows that the coarser mesh displaces its structure, that is corrected in the same way."}, "values": {"volume_Å3_per_atom": 15.94, "density_g_per_cm3": 2.23, "formation_energy_eV_per_atom": -0.141, "band_gap_eV": 2.43, "least_direct_gap_eV": 3.53, "magnetic_order": "none"}, "structure": {"cell": {"a": 3.868, "c": 6.391}, "sites": [["Ca", "2a", 0, 0, 0], ["C", "4e", 0, 0, 0.4023]], "relaxed_in": "r²SCANh", "starting_structure": "a calculated one from the Materials Project", "before_relaxation": {"space_group": "I4/mmm", "cell": {"a": 3.869, "c": 6.404}, "sites": [["Ca", "2a", 0, 0, 0], ["C", "4e", 0, 0, 0.4021]]}}, "notes_on_the_results": {"notes": ["Relaxed CaC₂: space group I4/mmm, 3 atoms in the primitive cell, 15.94 Å³ per atom, 2.23 g/cm³", "Neighbours: Ca has 10 C (2 at 2.57 and 8 at 2.81 Å). C has 1 C at 1.25 Å and 5 Ca (1 at 2.57 and 4 at 2.81 Å). The shortest Ca–Ca distance is 3.87 Å.", "Formation energy: −0.141 eV per atom, from fcc Ca (space group Fm-3m) and graphite (space group P6_3/mmc).", "Magnetism: no moments.", "r²SCAN had relaxed the crystal to 15.93 Å³ per atom.", "Band gap (r²SCANh): 2.43 eV, indirect, from the zone-boundary point k = (0, 0, 1) to the zone-boundary point k = (0.5, 0.5, 0). The least direct gap is 3.53 eV, at the zone-boundary point k = (0.5, 0.5, 0). On this structure r²SCAN's gap is 1.68 eV, and its least direct gap is 2.73 eV. Here k is in the reciprocal axes of the conventional cell."]}, "run_times": {"this_calculation": ["r²SCAN single point, 4 runs (3 atoms): from 3 s (5×5×5 k-mesh) to 6 s (800 k-points) on 4 vCPUs, summing to 19 s.", "r²SCAN relaxation (3 atoms, 200 k-points, 6 steps): 5 s on 4 vCPUs (AMD EPYC).", "r²SCANh relaxation (3 atoms, 5×5×5 k-mesh, 4 steps): 7 s on 16 vCPUs (AMD EPYC).", "r²SCAN single point with band energies, 2 runs (3 atoms, 200 k-points): 3 s (bands at 14 k-points) and 4 s (bands at 105 k-points) on 4 vCPUs (Intel Xeon).", "r²SCANh single point with band energies (3 atoms, 6×6×6 k-mesh, bands at 3 k-points): 4 s on 16 vCPUs (AMD EPYC).", "Together these used 5.0 vCPU-minutes."]}}